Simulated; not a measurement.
{"property": "core-level binding energies and their shifts (XPS)", "surface": "bare Cu(111)", "species": "What this step leaves on the surface.", "step": "Further dissociation, on bare Cu(111): first MoCl₅ dissociates at its bond to Cl; and in this step the fragment gives Cl to the face", "equation": "MoCl₄* → MoCl₃* + Cl*", "notation": "A star marks what is bound to the surface.", "molecules": ["MoCl₅, molybdenum pentachloride"], "structure_from": "r²SCAN+rVV10 in our DFT code relaxed it, after a search with a learned potential. In that functional the step's energy is +0.54 eV, where a negative one is downhill. That doesn't show that the step occurs, and the product may have lower forms.", "series": ["Core levels after a step on several surfaces: first MoCl₅ dissociates at its bond to Cl; and in this step the fragment gives Cl to the face, changing the surface", "Core levels after a step on bare Cu(111): first MCl₅ dissociates at its bond to Cl; and in this step the fragment gives Cl to the face, changing the central atom M", "Core levels after a step on bare Cu(111): first a precursor of Mo dissociates at its bond to Cl; and in this step the fragment gives Cl to the face, changing the rest of the precursor", "Core levels after a step on bare Cu(111): MoCl₅ loses one Cl after another, the first as it arrives from the gas, changing the number of ligands already lost"], "slab": "The slab was cut from the bulk crystal, with 4 atomic layers. The lowest 2 are held at the bulk's places. Here its cell has 64 Cu, Mo and 5 Cl in all, on 0.88 nm², which makes 1.14 of the added species per nm².", "definition": "A binding energy is the energy that takes one electron out of that atom's core shell, with the other electrons relaxed and the nuclei held, as in the main line of an X-ray photoelectron spectrum (XPS). It counts from the Fermi level. For a shift from a gas, the clean face's work function is added. A shift is this line less the other, so that a positive one is a higher binding energy. Its initial-state part is the change in the depth of the shell's Kohn–Sham level without a hole, and its final-state part is the rest, which is negative where the hole is better screened. Satellites, multiplets and vibrations are left out.", "method": "Plane-wave PAW DFT in VASP 6.6.1, in r²SCAN, RPBE and PBEsol, all on that one structure, with a cutoff of 450 eV, real-space projectors, Gaussian smearing of 0.15 eV, a shifted 4×4 mesh, and the Coulomb kernel cut off across the vacuum. The PAW files are Cu, Mo_sv and Cl_GW. Each energy is the difference of two self-consistent total energies, with and without the hole (ΔSCF). The hole is spherical and has no spin, and the rest of the core is frozen. The runs are spin-polarised, with a free moment. The electron goes to the Fermi level. Our own classical correction, for a charge and its mirror image with the calculated dipole, takes out the repulsion of the hole's periodic images. Charges are Bader's, from critic2, and count the hole's own. They're only a rough guide to a shift, since a hole makes its atom's basin swell, and the border between two atoms of one element moves easily. So a species' gain of Bader electrons overstates what the hole draws from the slab, most of all where its atom is bonded to the surface. A bond here is a distance within about 0.4 Å of the sum of two covalent radii.", "scale": "The calculation gives only differences, so each functional is made to match one measured line of each element, which no shift depends on: Mo 3d5/2 at 227.9 eV from the Fermi level in molybdenum (as given by the X-Ray Data Booklet); Cl 2p3/2 at 207.39 eV in HCl gas (as given by Beach, 1985); Cu 2p3/2 at 932.7 eV from the Fermi level in copper (as given by the X-Ray Data Booklet).", "known_errors": "Our lab check was on faces of metals, clean and with atoms or small molecules. r²SCAN missed 19 measured shifts of the substrate's own top atoms by 0.07 eV on average, or 20% of their mean size (RPBE by 0.06 eV and PBEsol by 0.06 eV), and by 0.1 at most, and had the right sign in 15 of the 15 of 0.2 eV or more. It missed 34 binding energies by 0.20 eV on average, or 0.05% (RPBE by 0.26 eV and PBEsol by 0.27 eV), and by 0.7 at most. In a change of those from one species or surface to another it missed by 0.29 eV, or 23% of the changes' mean size. That met our own marks. It had no case like this one, with such a species on this sort of substrate, so these values' errors may be larger. A transition metal's own line in a compound is less sure: r²SCAN missed 6 measured shifts of Ti, Cr, Fe and Co between gases by 0.45 eV on average, or 18% (HSE06 by 0.30 eV). The scale of Mo is set in a metallic crystal, and carries over to other materials less well. On such scales r²SCAN's binding energies of gases were off from measurements by -0.1 to +0.1 eV for Sn, -1.2 to -0.3 eV for Ti, -1.1 to -0.3 eV for Cr, +0.3 to +0.4 eV for Fe and +0.2 to +0.9 eV for Co (at most 0.3%), and no other element was tested. A distance between such a line and another element's has that error too, and shifts between like compounds should be surer. On the molecules by which we chose the PAW files, r²SCAN's shifts differed on average from those of all-electron PySCF, whose whole core relaxes, by 0.17 eV for Mo (3%; 4 molecules; 0.04 eV in the final-state part alone), 0.09 eV for Cl (3%; 7 molecules; 0.03 eV in the final-state part alone) and 0.09 eV for Cu (16%; 3 molecules; 0.10 eV in the final-state part alone). In tests on Al, Cu or Ru, a line moved by 0.02 eV on average and 0.07 at most with the holes twice as far apart, at the same coverage (6 holes, in PBEsol); by 0.01 eV on average and 0.02 at most with a finer k-mesh (6 holes, in PBEsol); by 0.04 eV on average and 0.14 at most with a cutoff of 600 eV and exact projectors (6 holes, in r²SCAN). At the top of a tall species the holes' distance moved one by 0.11 eV. No thicker slab of a metal was tested. No shift of a surface species from a free molecule was checked against measurements, and such a one also has the error of the face's vacuum level. The lines are for this coverage, and include the field of the species in the other cells. In three PBEsol tests outside metals, a quarter of the coverage moved a line by 0.14 to 0.37 eV, or 14 to 27% of the species' change to the vacuum level. A line also depends on its structure: bonds 0.02 Å shorter moved one molecule's Hf 4f by 0.22 eV.", "substrate": {"about": "Its own lines are of a hole in a supercell of 64 atoms of the bulk crystal, at the slab's calculated lattice. The scales' crystals have lattices of their own, so even a pure metal's line can differ a little from the one that sets its scale.", "binding_energy_eV": {"Cu 2p3/2": {"r²SCAN": 932.8, "RPBE": 932.81, "PBEsol": 932.81}}, "clean_face's_work_function_eV": {"r²SCAN": 4.85, "RPBE": 4.61, "PBEsol": 4.92}, "work_function_with_the_species_in_r²SCAN_eV": 5.04}, "lines": [{"line": "Mo 3d5/2", "atom": "Mo1", "which_is": "Mo in Cl3Mo, bonded to 3 Cl, and to 4 Cu of the surface", "atoms_like_it_with_itself": 1, "bond_lengths_ang": {"Cl": [2.33, 2.36, 2.42], "surface Cu": [2.39, 2.97, 3.03, 3.08]}, "height_over_the_clean_face's_outermost_heavy_atom_ang": 2.1, "doubt": "The atom has a moment, so its measured line is split by the hole's spin, and this is only about the mean of those parts.", "binding_energy_eV": {"r²SCAN": 227.89, "RPBE": 227.99, "PBEsol": 228.03}, "shifts": [{"from": "free Mo(CO)6's Mo bonded to 6 C", "eV": {"r²SCAN": -2.11, "RPBE": -2.11, "PBEsol": -1.84}, "initial-state_part_in_r²SCAN_eV": 1.05, "final-state_part_in_r²SCAN_eV": -3.16}], "in_r²SCAN": {"bader_charge_without_and_with_the_hole_e": [1.22, 0.95], "species'_gain_of_bader_electrons_with_the_hole": 1.19, "moment_without_and_with_the_hole_muB": [2.24, 3.06], "correction_for_the_hole's_images_already_included_eV": 0.0}}, {"line": "Cl 2p3/2", "atom": "Cl2", "which_is": "Cl, bonded to 3 Cu of the surface", "atoms_like_it_with_itself": 2, "bond_lengths_ang": {"surface Cu": [2.36, 2.37, 2.37]}, "height_over_the_clean_face's_outermost_heavy_atom_ang": 1.9, "binding_energy_eV": {"r²SCAN": 198.29, "RPBE": 198.35, "PBEsol": 198.37}, "shifts": [{"from": "free HCl's Cl bonded to H", "eV": {"r²SCAN": -4.25, "RPBE": -4.43, "PBEsol": -4.1}, "initial-state_part_in_r²SCAN_eV": 0.1, "final-state_part_in_r²SCAN_eV": -4.35}], "in_r²SCAN": {"bader_charge_without_and_with_the_hole_e": [-0.53, -0.02], "species'_gain_of_bader_electrons_with_the_hole": 0.61, "correction_for_the_hole's_images_already_included_eV": -0.01}}, {"line": "Cl 2p3/2", "atom": "Cl3", "which_is": "Cl in Cl3Mo, bonded to Mo, and to 2 Cu of the surface", "atoms_like_it_with_itself": 1, "bond_lengths_ang": {"Mo": [2.42], "surface Cu": [2.56, 2.6]}, "height_over_the_clean_face's_outermost_heavy_atom_ang": 2.3, "binding_energy_eV": {"r²SCAN": 198.5, "RPBE": 198.56, "PBEsol": 198.61}, "shifts": [{"from": "free HCl's Cl bonded to H", "eV": {"r²SCAN": -4.04, "RPBE": -4.22, "PBEsol": -3.86}, "initial-state_part_in_r²SCAN_eV": 0.3, "final-state_part_in_r²SCAN_eV": -4.34}], "in_r²SCAN": {"bader_charge_without_and_with_the_hole_e": [-0.56, -0.04], "species'_gain_of_bader_electrons_with_the_hole": 0.7, "correction_for_the_hole's_images_already_included_eV": -0.01}}, {"line": "Cl 2p3/2", "atom": "Cl4", "which_is": "Cl in Cl3Mo, bonded to Mo, and to Cu of the surface", "atoms_like_it_with_itself": 2, "bond_lengths_ang": {"Mo": [2.36], "surface Cu": [2.41]}, "height_over_the_clean_face's_outermost_heavy_atom_ang": 2.5, "binding_energy_eV": {"r²SCAN": 198.44, "RPBE": 198.49, "PBEsol": 198.53}, "shifts": [{"from": "free HCl's Cl bonded to H", "eV": {"r²SCAN": -4.1, "RPBE": -4.29, "PBEsol": -3.94}, "initial-state_part_in_r²SCAN_eV": 0.13, "final-state_part_in_r²SCAN_eV": -4.23}], "in_r²SCAN": {"bader_charge_without_and_with_the_hole_e": [-0.54, -0.03], "species'_gain_of_bader_electrons_with_the_hole": 0.74, "range_of_the_like_atoms'_initial-state_shifts_from_this_one_eV": [0.0, 0.12], "correction_for_the_hole's_images_already_included_eV": -0.01}}, {"line": "Cu 2p3/2", "atom": "Cu5", "which_is": "surface Cu bonded to 9 Cu, and to Cl and Mo of the species", "atoms_like_it_with_itself": 2, "bond_lengths_ang": {"Cu": "2.47 to 2.66", "species Cl": [2.5], "species Mo": [3.08]}, "height_over_the_clean_face's_outermost_heavy_atom_ang": 0.2, "binding_energy_eV": {"r²SCAN": 932.58, "RPBE": 932.57, "PBEsol": 932.58}, "shifts": [{"from": "the substrate's own line", "eV": {"r²SCAN": -0.22, "RPBE": -0.24, "PBEsol": -0.23}, "initial-state_part_in_r²SCAN_eV": -0.29, "final-state_part_in_r²SCAN_eV": 0.07}], "in_r²SCAN": {"bader_charge_without_and_with_the_hole_e": [0.12, 0.62], "correction_for_the_hole's_images_already_included_eV": 0.0}}, {"line": "Cu 2p3/2", "atom": "Cu6", "which_is": "surface Cu bonded to 9 Cu, and to Cl of the species", "atoms_like_it_with_itself": 8, "bond_lengths_ang": {"Cu": "2.46 to 2.58", "species Cl": [2.37]}, "height_over_the_clean_face's_outermost_heavy_atom_ang": 0.0, "binding_energy_eV": {"r²SCAN": 932.62, "RPBE": 932.61, "PBEsol": 932.62}, "shifts": [{"from": "the substrate's own line", "eV": {"r²SCAN": -0.18, "RPBE": -0.2, "PBEsol": -0.19}, "initial-state_part_in_r²SCAN_eV": -0.4, "final-state_part_in_r²SCAN_eV": 0.22}], "in_r²SCAN": {"bader_charge_without_and_with_the_hole_e": [0.15, 0.65], "range_of_the_like_atoms'_initial-state_shifts_from_this_one_eV": [-0.06, 0.08], "correction_for_the_hole's_images_already_included_eV": 0.0}}, {"line": "Cu 2p3/2", "atom": "Cu7", "which_is": "surface Cu bonded to 9 Cu, and to Mo of the species", "atoms_like_it_with_itself": 1, "bond_lengths_ang": {"Cu": "2.47 to 2.53", "species Mo": [2.97]}, "height_over_the_clean_face's_outermost_heavy_atom_ang": 0.0, "binding_energy_eV": {"r²SCAN": 932.63, "RPBE": 932.63, "PBEsol": 932.62}, "shifts": [{"from": "the substrate's own line", "eV": {"r²SCAN": -0.17, "RPBE": -0.18, "PBEsol": -0.19}, "initial-state_part_in_r²SCAN_eV": -0.3, "final-state_part_in_r²SCAN_eV": 0.13}], "in_r²SCAN": {"bader_charge_without_and_with_the_hole_e": [-0.03, 0.46], "correction_for_the_hole's_images_already_included_eV": 0.0}}, {"line": "Cu 2p3/2", "atom": "Cu8", "which_is": "surface Cu bonded to 9 Cu, and to Mo of the species", "atoms_like_it_with_itself": 1, "bond_lengths_ang": {"Cu": "2.37 to 2.57", "species Mo": [2.39]}, "height_over_the_clean_face's_outermost_heavy_atom_ang": -0.2, "binding_energy_eV": {"r²SCAN": 933.03, "RPBE": 933.01, "PBEsol": 933.0}, "shifts": [{"from": "the substrate's own line", "eV": {"r²SCAN": 0.22, "RPBE": 0.2, "PBEsol": 0.19}, "initial-state_part_in_r²SCAN_eV": 0.43, "final-state_part_in_r²SCAN_eV": -0.21}], "in_r²SCAN": {"bader_charge_without_and_with_the_hole_e": [-0.18, 0.31], "correction_for_the_hole's_images_already_included_eV": 0.0}}], "agreement_of_the_functionals": {"shifts_whose_sign_they_agree_on": 8, "shifts_whose_sign_they_disagree_on": 0, "their_mean_span": "0.17 eV, or 9% of the shifts' mean size"}, "clean_face's_top_atoms'_binding_energies_in_r²SCAN_eV": ["Cu bonded to 9 Cu, 0.0 Å deep: 932.48", "Cu bonded to 12 Cu, 2.0 Å deep: 932.77"], "structure": {"about": "In Å, with z along the outward normal. The atoms with lines are numbered, and the rest of the species and the slab's nearest atoms follow.", "cell_ang": [[10.07, 0.0, 0.0], [-5.035, 8.721, 0.0], [0.0, 0.0, 19.0]], "atoms": ["Mo1 0.00 0.00 0.00", "Cl2 1.08 -4.04 -0.24", "Cl3 -1.93 -1.45 0.17", "Cl4 -1.39 1.86 0.40", "Cu5 2.33 -0.36 -1.97", "Cu6 2.33 -4.78 -2.11", "Cu7 1.09 1.77 -2.12", "Cu8 -0.14 -0.40 -2.36", "Cl -5.23 -3.29 -0.26", "Cl 2.26 -0.26 0.53", "Cu -6.49 -2.54 -2.10", "Cu -0.22 -4.78 -2.07", "Cu -3.95 -2.57 -2.10", "Cu -0.18 -1.88 -4.20", "Cu 1.11 0.34 -4.22", "Cu 1.05 -2.54 -2.07", "Cu -5.20 -4.80 -2.09", "Cu -1.47 0.35 -4.19", "Cu -1.44 1.76 -2.01", "Cu 2.35 -6.20 -4.12", "Cu -0.19 2.51 -4.12", "Cu 3.58 -4.03 -4.13", "Cu 2.33 2.51 -4.17", "Cu 3.59 1.79 -2.14", "Cu 2.34 3.94 -2.16", "Cu 1.08 -4.03 -4.15", "Cu 1.06 -6.97 -2.15", "Cu 4.85 -0.37 -2.16", "Cu -1.45 -2.57 -2.08", "Cu -2.70 -0.39 -2.08", "Cu 2.33 -1.84 -4.09", "Cu 3.58 0.32 -4.14", "Cu -2.71 -1.86 -4.13", "Cu -0.18 -6.19 -4.16"]}, "run_times": ["the ground state of a slab in VASP, in PBEsol and then RPBE and then r²SCAN (70 atoms): 5,571 s on 16 vCPUs (AMD EPYC).", "a core hole of a slab in VASP, in PBEsol and then RPBE and then r²SCAN, 7 runs (70 atoms): 4,512 to 6,349 s each on 16 vCPUs (AMD EPYC, Intel Xeon).", "a ground state or a core hole in VASP, with no result as it passed its time limit: 25,204 s on 16 vCPUs (AMD EPYC).", "a core hole of a slab in VASP, in PBEsol and then RPBE and then r²SCAN (70 atoms): 2,203 s on 32 vCPUs (AMD EPYC)."]}